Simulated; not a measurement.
{"formula": "FrBiPo2", "space_group": "R-3m", "property": "effective masses", "method": {"name": "r²SCAN+rVV10 without spin–orbit coupling or phonons, as the bare bands' conductivity masses, averaged over each edge's carriers at 300 K", "program": "The DFT code and BoltzTraP2 26.3.1", "known_error": "In our tests on two lead chalcogenides, of whose gaps spin–orbit coupling takes much, masses without it were about four times the measured ones or more."}, "notes": ["A carrier's mass is the harmonic mean over directions.", "The distance to the next band is the least at one k-point, among the states within 0.1 eV of the edge.", "Coordinates of k are in the reciprocal axes of the conventional cell.", "The remaining notes are on the crystal's structure and ground state.", "Nearly all the compounds of Fr and Po from which the hull is built are copies of like elements' compounds, so a missing competing phase is likelier than usual.", "Without spin–orbit coupling, the gap in r²SCAN+rVV10 of a compound of Pb, Bi or Po can be far wider than the real one, as it is in PbTe and Bi₂Te₃.", "With spin–orbit coupling a gap in r²SCAN+rVV10 is usually too narrow, so it needn't be nearer the real one than the gap without."], "caution": "Some of these results are doubtful; see the notes after them.", "structure": {"cell": {"a": 4.685, "c": 27.758}, "sites": [["Fr", "3a", 0, 0, 0], ["Bi", "3b", 0, 0, 0.5], ["Po", "6c", 0, 0, 0.231]], "relaxed_in": "r²SCAN+rVV10", "starting_structure": "a guess, made by putting other elements into another crystal's structure, with its cell estimated from like compounds, by learned potentials and a fit to DFT's volumes"}, "values": {"electron_mass_mₑ": 0.1, "electron_masses_by_direction_mₑ": {"in the ab plane": 0.072, "along c": 0.47}, "electron_density_of_states_mass_mₑ": 0.12, "effective_density_of_conduction_states_at_300_K_per_cm3": 1.1e+18, "conduction_bottom_at": "zone-boundary point k = (0, 0, 1.5)", "distance_to_the_next_conduction_band_eV": 1.31, "hole_mass_mₑ": 0.89, "hole_masses_by_direction_mₑ": {"in the ab plane": 0.68, "along c": 2.5}, "hole_density_of_states_mass_mₑ": 4.5, "effective_density_of_valence_states_at_300_K_per_cm3": 2.4e+20, "valence_top_at": "near k = (0.09, 0.09, 0)", "distance_to_the_next_valence_band_eV": 0.0}, "ground_state": {"method": "r²SCAN+rVV10", "program": "dft", "energy_above_hull_meV_per_atom": 0, "magnetic_order": "none"}, "notes_on_the_results": {"notes": ["Spin–orbit coupling, which is left out, takes much of HSE06's gap, so the real masses may be far from these, and even several times lighter.", "With spin–orbit coupling HSE06 leaves little or no gap, so the real crystal may be a semimetal without these band edges.", "The remaining notes are on the crystal's structure and ground state.", "Spin–orbit coupling takes the ground state's density of states at the Fermi level from 0.00 to 0.09 per eV per atom."]}, "run_times": {"this_property": ["r²SCAN+rVV10 single point with band energies, 2 runs (4 atoms, 196 k-points): 21 s (bands at 1 k-point) and 30 s (bands at 48 k-points) on 4 vCPUs (Intel Xeon).", "r²SCAN+rVV10 single point with band energies, 5 runs (4 atoms, 196 k-points): from 7 s (bands at 320 k-points) to 20 s (bands at 253 k-points) on 16 vCPUs, summing to 76 s.", "BoltzTraP2, band interpolation and Boltzmann transport (4 atoms, 4 bands, 787 irreducible k-points): 34 s on 4 vCPUs (AMD EPYC).", "Together these used 26 vCPU-minutes."]}}